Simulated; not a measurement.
{"formula": "AgHg2InSe4", "space_group": "I-42m", "property": "effective masses", "method": {"name": "HSE06 with spin–orbit coupling and without phonons, as the bare bands' conductivity masses, averaged over each edge's carriers at 300 K", "program": "dft"}, "notes": ["The remaining notes are on the crystal's structure and ground state.", "r²SCAN+rVV10 puts Cu's and Ag's filled d levels too high, so such a compound's gap is typically 0.6 to 1.1 eV too narrow, and can close."], "caution": "Some of these results are doubtful; see the notes after them.", "structure": {"cell": {"a": 6.132, "c": 12.042}, "sites": [["Ag", "2a", 0, 0, 0], ["Hg", "4d", 0, 0.5, 0.25], ["In", "2b", 0, 0, 0.5], ["Se", "8i", 0.2482, 0.2482, 0.3787]], "relaxed_in": "r²SCAN+rVV10", "starting_structure": "a calculated one from the Alexandria database"}, "values": {"electron_mass_mₑ": 0.048, "electron_mass_in_the_lightest_direction_mₑ": 0.045, "electron_mass_in_the_heaviest_direction_mₑ": 0.049, "electron_density_of_states_mass_mₑ": 0.041, "effective_density_of_conduction_states_at_300_K_per_cm3": 2.1e+17, "hole_mass_mₑ": 0.73, "hole_mass_in_the_lightest_direction_mₑ": 0.62, "hole_mass_in_the_heaviest_direction_mₑ": 0.8, "hole_density_of_states_mass_mₑ": 0.6, "effective_density_of_valence_states_at_300_K_per_cm3": 1.2e+19}, "ground_state": {"method": "r²SCAN+rVV10", "program": "dft", "energy_above_hull_meV_per_atom": 13, "magnetic_order": "none"}, "notes_on_the_results": {"notes": ["Electrons at 300 K, from the DFT code's levels in HSE06, with spin–orbit coupling. The sums are on a k-mesh of 215,296 points, calculated only where there are carriers. HSE06's levels were found at 53 distinct points, and give a gap of 0.28 eV. The electrons lie in one valley at Γ.", "Over all their valleys, the conductivity mass is 0.049 mₑ in the ab plane and 0.045 along c, with a harmonic mean of 0.048. The density-of-states mass is 0.041 mₑ, and so the complexity factor is 0.8, which is that mass over the conductivity mass's harmonic mean in all three directions, both unrounded, to the power 3/2. Among the calculated states within 0.1 eV of the edge, the next band lies at least 3.09 eV higher at the same wavevector.", "By our limits, HSE06 was made self-consistent on a thinned k-mesh here. In our tests such a mesh left light masses up to 7% off where the direct gap was under 0.8 eV.", "The least direct gap is only 0.28 eV. Light masses often go nearly as that gap, and then share HSE06's error in it. Their mean at 300 K can be well above the mass at the edge itself.", "Holes at 300 K, from the DFT code's levels in HSE06, with spin–orbit coupling. The sums are on a k-mesh of 6,480 points, calculated only where there are carriers. HSE06's levels were found at 80 distinct points, and give a gap of 0.28 eV. The holes lie in one valley at Γ.", "Over all their valleys, the conductivity mass is 0.80 mₑ in the ab plane and 0.62 along c, with a harmonic mean of 0.73. The density-of-states mass is 0.60 mₑ, and so the complexity factor is 0.7, which is that mass over the conductivity mass's harmonic mean in all three directions, both unrounded, to the power 3/2. Among the calculated states within 0.1 eV of the edge, the next band lies at least 0.04 eV lower at the same wavevector."], "on_the_method": {"known_error": "We have no test on so narrow a gap, and in our tests on 15 crystals without moments and with gaps over 1 eV, HSE06's electron masses were typically 10% from the measured ones, while holes' are less sure."}}, "run_times": {"this_property": ["HSE06 single point with band energies, 4 runs (8 atoms, 75 k-points): from 41 s (bands at 2 k-points) to 74 s (bands at 3 k-points) on 16 vCPUs, summing to 3.6 min.", "HSE06 single point (8 atoms, 75 k-points): 37 s on 16 vCPUs (AMD EPYC).", "r²SCAN single point with band energies, 2 runs (8 atoms, 32 k-points, bands at 42 k-points): 22 s each on 4 vCPUs (AMD EPYC).", "HSE06+SOC single point with band energies, 24 runs (8 atoms, 32 k-points): from 2.7 min (bands at 2 k-points) to 7.3 min (bands at 9 k-points) on 16 vCPUs (AMD EPYC), summing to 1.9 h.", "Together these used 32 vCPU-hours."]}}